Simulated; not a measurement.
{"formula": "CsAgCu2Br4", "space_group": "I222", "property": "effective masses", "method": {"name": "r²SCAN+rVV10 without spin–orbit coupling or phonons, as the bare bands' conductivity masses, averaged over each edge's carriers at 300 K", "program": "The DFT code and BoltzTraP2 26.3.1", "known_error": "In our tests against HSE06 with spin–orbit coupling, r²SCAN's mean masses were 8% off for the electrons of 12 semiconductors and 13% off for the holes of nine, which were mostly too light."}, "notes": ["A carrier's mass is the harmonic mean over directions.", "The distance to the next band is the least at one k-point, among the states within 0.1 eV of the edge.", "Coordinates of k are in the reciprocal axes of the conventional cell.", "The remaining notes are on the crystal's structure and ground state.", "r²SCAN binds monovalent Cu in halides too weakly against divalent Cu and the metal, by 0.3 to 0.5 eV for each Cu atom in our tests against measurement. So it makes the real CuCl, CuBr and CuI unstable, and halides with less Cu too stable.", "r²SCAN+rVV10 puts Cu's and Ag's filled d levels too high, so such a compound's gap is typically 1 to 2 eV too narrow, and can close."], "structure": {"cell": {"a": 6.815, "b": 8.437, "c": 8.671}, "sites": [["Cs", "2a", 0, 0, 0], ["Ag", "2c", 0, 0, 0.5], ["Cu", "4j", 0, 0.5, 0.1469], ["Br", "8k", 0.2496, 0.1738, 0.3247]], "relaxed_in": "r²SCAN+rVV10", "starting_structure": "a calculated one from the Alexandria database"}, "values": {"electron_mass_mₑ": 0.48, "electron_masses_by_direction_mₑ": {"along a": 0.37, "along b": 0.55, "along c": 0.6}, "electron_density_of_states_mass_mₑ": 0.49, "effective_density_of_conduction_states_at_300_K_per_cm3": 8.5e+18, "conduction_bottom_at": "Γ", "distance_to_the_next_conduction_band_eV": 1.28, "hole_mass_mₑ": 2.0, "hole_masses_by_direction_mₑ": {"along b": 1.4, "along c": 2.2, "along a": 3.3}, "hole_density_of_states_mass_mₑ": 2.0, "effective_density_of_valence_states_at_300_K_per_cm3": 6.9e+19, "valence_top_at": "zone-boundary point k = (0, 0, 1)", "distance_to_the_next_valence_band_eV": 0.55}, "ground_state": {"method": "r²SCAN+rVV10", "program": "dft", "energy_above_hull_meV_per_atom": 57, "magnetic_order": "none"}, "run_times": {"this_property": ["r²SCAN+rVV10 single point with band energies, 2 runs (8 atoms, 45 k-points): 14 s (bands at 13 k-points) and 23 s (bands at 46 k-points) on 4 vCPUs (Intel Xeon).", "r²SCAN+rVV10 single point with band energies, 4 runs (8 atoms, 45 k-points): from 6 s (bands at 107 k-points) to 21 s (bands at 144 k-points) on 16 vCPUs, summing to 46 s.", "BoltzTraP2, band interpolation and Boltzmann transport (8 atoms, 2 bands, 270 irreducible k-points): 9 s on 4 vCPUs (Intel Xeon).", "Together these used 15 vCPU-minutes."]}}